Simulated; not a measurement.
{"formula": "Co4Ga", "space_group": "I4/m", "property": "optical response and colour of a metal", "method": {"name": "r²SCAN", "program": "dft", "known_error": "In our tests on 21 metals, its reflectance near 633 nm missed the measured one by 4 percentage points in the median, but by 19 to 28 in copper, TiN and AuAl₂, and in an earlier test by 38 in VN."}, "notes": ["The spectrum is that of independent particles, without local fields or spin–orbit coupling. The free electrons' damping isn't calculated, but taken as 0.1 eV. The transitions between bands are smeared by 0.1 eV, and their lifetimes, which would smooth peaks and dips, are left out.", "A reflectance is a flat surface's at normal incidence, and the colour is that of its mirror reflection in daylight. They and ε are means over polarisations. The film is free-standing and has that mean ε, and the sunlight is AM1.5G. The sphere is far smaller than the wavelength, and a value for a range is a mean over photon energy.", "These are the figures of the magnetic order that is given, and can change much with that order. The plasma energy and colour can be far off if the moments are false.", "The lowest plasmon is taken as the first energy at which ε₁ rises through zero with an ε₂ under 2, or under 5 if that zero is sharp. The strongest peak of energy loss can lie far higher. Over 8 eV ε₁ often grazes zero, so the plasmon can be many eV wide, and another zero could have counted. Its energy hasn't been tested against measurement.", "The remaining notes are on the crystal's structure and ground state.", "r²SCAN puts the magnetic metals Cr, Fe and Co too low in energy beside many of their compounds, so one that has been made can seem unstable, most of all where that element is among its competing phases.", "r²SCAN can give a metal moments that are too large, or that the real one lacks, and can choose the wrong order."], "structure": {"cell": {"a": 5.612, "c": 3.616}, "sites": [["Co", "8h", 0.1959, 0.4032, 0], ["Ga", "2a", 0, 0, 0]], "relaxed_in": "r²SCAN", "starting_structure": "a guess, made by putting other elements into a known structure and scaling its cell"}, "values": {"unscreened_plasma_energy_of_free_electrons_eV": 6.59, "least_unscreened_plasma_energy_over_polarisations_eV": 6.49, "polarisation_of_plasmon_and_onset": "none, as they are those of the mean ε", "lowest_plasmon_eV": 18.35, "interband_onset_eV": null, "reflectance_percent": {"450 nm": 56, "550 nm": 60, "633 nm": 64, "650 nm": 65}, "permittivity_at_633_nm": {"ε1": -9.2, "ε2": 18}, "interband_ε2": {"0.5 eV": 51, "0.75 eV": 29, "1 eV": 29, "1.25 eV": 27, "1.5 eV": 22, "2 eV": 17, "3 eV": 10, "5 eV": 6.1}, "plasmonic_quality_−ε1/ε2_at_633_nm": 0.52, "colour_CIELAB": {"L*": 82, "a*": 1, "b*": 4, "C*": 4}, "sunlight_absorbed_by_an_opaque_piece_percent": 32, "daylight_through_a_10_nm_film_percent": 26, "width_of_hyperbolic_range_eV": 0.0, "absorption_of_a_small_sphere_in_water_um2_per_um3": {"400 to 700 nm": 19, "700 to 1350 nm": 4.4}, "mean_interband_ε2_from_800_to_2500_nm": 30}, "ground_state": {"method": "r²SCAN", "program": "dft", "energy_above_hull_meV_per_atom": 44, "magnetic_order": "ferromagnetic"}, "notes_on_the_results": {"notes": ["The free electrons' plasma energy is 6.59 eV (6.5 across c and 6.8 along c). The mean ε₁ first rises through zero at 5.38 eV, but with an ε₂ of 5.8 that is too damped to count as a plasmon. The lowest zero that is sharp, or has little loss, is the plasmon at 18.35 eV.", "Up to 8 eV, the mean ε₂ of the transitions between bands has a local peak of 7.2 at 6.4 eV. It is already over 1 at 0.3 eV, the lowest energy that is looked at, so no onset is given. A clear window, in which it stays under 1 just above the plasmon, is looked for only where the plasmon lies under 5 eV.", "The absorption of a small sphere of it in water has no strong, clear peak between 0.5 and 5 eV, but rises to 71 μm² per μm³ by 5 eV. The sphere's plasmon needs ε₁ near −3.5 and a small ε₂."]}, "run_times": {"this_property": ["r²SCAN single point with independent-particle optics (5 atoms, 2,048 k-points, 40 empty bands, spin-polarised): 53 min on 4 vCPUs (AMD EPYC)."]}}